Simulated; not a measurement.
{"formula": "Cu2NiSnS4", "space_group": "P1", "property": "band gap", "method": {"name": "HSE06, without phonons or spin–orbit coupling", "program": "dft", "known_error": "In our tests on 44 magnetic insulators of 3d metals, HSE06 missed the measured gap, mostly an edge of absorption, by 0.7 eV on average, and was usually too wide."}, "notes": ["Whether the gap is direct is judged in the zone of the magnetic cell, which is twice as large as the crystal's primitive cell and folds its bands.", "HSE06 can open a false gap in a magnetic chalcogenide, pnictide or intermetallic compound of V, Cr, Fe, Co or Ni that is really a metal, or make a real gap far too wide: in one of our tests three times the measured one.", "HSE06 with spin–orbit coupling isn't set up here for magnets.", "Spin–orbit coupling, which is left out, may change this gap.", "The remaining notes are on the crystal's structure and ground state.", "Without a U, r²SCAN can turn an insulating sulfide or selenide with moments into a metal, as r²SCAN did GaV₄S₈ in our tests, though most such metals had no gap in HSE06 either.", "r²SCAN can give a metal moments that are too large, or that the real one lacks, and can choose the wrong order."], "caution": "The crystal's structure or ground state is in some doubt; see the notes after the results.", "values": {"band_gap_eV": 1.01, "gap_type": "indirect", "least_direct_gap_eV": 1.24, "band_gap_with_spin_orbit_eV": null}, "measured": ["Measured on Cu2NiSnS4 (phase not stated): optical gap 1.35 eV (direct, Cu-rich and Ni-poor film, Tauc plot)."], "structure": {"cell": {"a": 5.268, "b": 5.387, "c": 6.509, "alpha": 67.06, "beta": 66.41, "gamma": 89.67}, "sites": [["Cu", "1a", 0, 0, 0], ["Cu", "1a", 0.2515, 0.7316, 0.5076], ["Ni", "1a", 0.7752, 0.2355, 0.5018], ["Sn", "1a", 0.4993, 0.4783, 0.009], ["S", "1a", 0.1015, 0.6238, 0.2608], ["S", "1a", 0.3778, 0.3491, 0.7351], ["S", "1a", 0.6271, 0.0889, 0.2792], ["S", "1a", 0.8841, 0.8698, 0.7496]], "relaxed_in": "r²SCAN", "starting_structure": "a calculated one from the Materials Project"}, "ground_state": {"method": "r²SCAN", "program": "dft", "energy_above_hull_meV_per_atom": 18, "band_gap_eV": 0.0, "band_gap_with_spin_orbit_eV": 0.0, "magnetic_order": "antiferromagnetic", "kind_of_order_is_decided_in_this_method": false}, "notes_on_the_results": {"notes": ["The structure was relaxed as a metal's, since r²SCAN leaves it no gap.", "The remaining notes are on the crystal's structure and ground state.", "The crystal's relaxation began in space group I-4 with 8 atoms in the primitive cell, and didn't keep that symmetry.", "The magnetic order is undecided, since the states that were compared may fill their orbitals differently."]}, "run_times": {"this_property": ["HSE06 single point with band energies (16 atoms, 60 k-points, bands at 8 k-points, spin-polarised): 2.2 min on 32 vCPUs (AMD EPYC)."]}}